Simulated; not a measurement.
{"material": "amorphous Hf₉₂Zr₈ oxide", "family": "amorphous high-κ oxides", "design": {"base": "Hf", "second": "Zr", "second_percent": 8, "third": null, "third_percent": 0, "fourth": null, "fourth_percent": 0, "nitrogen": 0}, "nominal_atomic_percent": {"Hf": 30.67, "O": 66.67, "Zr": 2.67}, "method": "One cell of this glass, which learned potentials quenched from the melt and DFT then relaxed. One cell's values scatter about the glass's. Springs kept the hot anions from pairing. So fast a quench leaves more disorder than a real glass has, and the composition may really crystallise or unmix. VASP then calculated the cells in r²SCAN+rVV10 at one k-point, without spin. A cell counts as relaxed if no force is over 0.15 eV/Å. A learned potential proposes how the ions follow a strain or a field, and directions in which it slides are pinned. That can leave one cell's modulus a fifth too high. The moduli are Voigt's averages, an upper bound. Neighbours are counted within 1.32 times the cation's usual distance to its three nearest anions, and their means are over the cations. The mean bond length averages each kind of bond's median. The formation energy is from the elements' crystals and molecules, whose runs had their own cutoff and k-meshes, with no correction. The electrons' responses are plain r²SCAN's. The spectrum is of independent electrons on a finer mesh, with the empty bands raised by HSE06's shift. Tauc's line is fitted where α is 30,000 to 200,000 per cm, and no gap is given where it ends well below the cells' lowest transitions. The index is at 633 nm, from ε∞ in a finite field, with that spectrum's dispersion.", "check_against_measurements": {"summary": "Against measurements on dense films and bulk glasses of oxides and oxynitrides, this method's mean error, and its root-mean-square error in a change, were: density 1% low and 5% (45 cases); Young's modulus 18% low and 21% (29 cases); index 1% high and 3% (34 cases); dielectric constant κ 3% low and 37% (76 cases); Tauc gap 13% low and 23% (31 cases, and 1 with no value). Over amorphous materials of all sorts, they were 1% high and 2% for 50 bond lengths, and 1% high and 13% for 53 coordination numbers. No formation energy or thermal conductivity was compared.", "properties": {"density": {"bar": "met", "least_change_taken_as_resolved": "12%"}, "Young's modulus": {"bar": "missed, with an error in a change of 21% (23% among films), against a bar of 11% and 64% for predicting no change", "least_change_taken_as_resolved": "26%"}, "refractive index": {"bar": "missed, with an error in a change of 4.1% among films, against a bar of 3.5% and 19% for predicting no change", "least_change_taken_as_resolved": "7%"}, "dielectric constant κ": {"bar": "missed, with an error in a change of 37% (45% among films), against a bar of 15% and 90% for predicting no change", "least_change_taken_as_resolved": "57%"}, "Tauc gap": {"bar": "missed, with an error in a change of 23%, against a bar of 9% and 39% for predicting no change", "least_change_taken_as_resolved": "26%"}, "mean bond length": {"bar": "missed, with an error in a change of 2.7% among films, against a bar of 2% and 22% for predicting no change", "least_change_taken_as_resolved": "4%"}, "mean coordination number": {"bar": "missed, with an error in a change of 13% (15% among films), against a bar of 10% and 69% for predicting no change", "least_change_taken_as_resolved": "17%"}}}, "atoms_in_the_cell": {"Hf": 31, "O": 66, "Zr": 2}, "density_g_per_cm3": 9.142, "youngs_modulus_gpa": 136.589, "mean_coordination": 6.303, "mean_bond_length_angstrom": 2.111, "formation_energy_ev_per_atom": -3.709, "bulk_modulus_gpa": 106.948, "shear_modulus_gpa": 53.059, "failures": [], "structure_from_the_learned_potential": {"cubic_cell_side_angstrom": 10.741, "positions_angstrom": {"Hf": [[0.125, 10.446, 8.582], [7.203, 5.419, 7.956], [6.379, 3.367, 0.331], [2.889, 10.002, 10.496], [1.139, 6.767, 10.643], [9.656, 1.023, 0.549], [5.28, 4.193, 5.34], [1.144, 10.009, 2.253], [8.197, 3.742, 2.929], [1.947, 2.077, 6.058], [4.564, 9.033, 4.454], [1.018, 2.747, 3.081], [10.058, 7.383, 7.528], [6.04, 0.152, 10.599], [0.013, 5.873, 2.832], [4.536, 1.828, 8.034], [8.005, 6.219, 5.136], [6.69, 0.931, 4.871], [9.14, 8.971, 3.789], [9.384, 4.384, 0.103], [0.646, 3.26, 8.7], [4.076, 1.579, 2.739], [3.531, 4.815, 1.136], [2.292, 5.325, 5.605], [6.291, 6.337, 2.283], [1.279, 8.673, 5.034], [7.098, 8.778, 7.26], [3.873, 4.861, 8.626], [8.017, 1.442, 7.862], [9.57, 3.541, 6.046], [2.478, 8.124, 7.767]], "O": [[4.796, 9.483, 0.58], [7.749, 10.199, 4.059], [0.476, 9.118, 6.955], [0.694, 1.433, 7.614], [1.276, 4.731, 3.938], [6.573, 6.811, 6.448], [1.671, 8.548, 0.795], [5.63, 7.715, 3.53], [10.741, 5.064, 9.547], [5.196, 2.513, 4.319], [5.866, 9.547, 5.915], [9.996, 6.534, 0.829], [2.417, 1.591, 4.073], [3.29, 3.575, 5.947], [1.006, 7.129, 8.642], [2.725, 3.097, 8.51], [5.038, 0.068, 3.696], [7.946, 10.36, 0.413], [7.692, 4.942, 1.358], [8.368, 7.095, 3.246], [9.235, 5.637, 6.82], [6.55, 1.821, 9.42], [3.475, 8.114, 9.522], [6.27, 9.239, 9.078], [7.073, 7.527, 0.695], [9.355, 4.797, 4.314], [3.2, 6.178, 7.315], [9.326, 0.829, 9.322], [10.617, 2.737, 10.526], [8.42, 10.239, 7.396], [6.141, 1.308, 6.891], [10.151, 3.97, 2.088], [0.151, 1.164, 2.191], [2.793, 3.138, 2.029], [4.579, 3.821, 10.3], [9.95, 8.692, 9.394], [2.804, 0.313, 1.589], [7.343, 4.333, 6.149], [9.352, 3.103, 8.008], [0.984, 6.878, 6.02], [0.11, 10.076, 4.18], [4.04, 5.601, 4.671], [0.302, 7.654, 3.572], [9.838, 9.358, 1.796], [3.152, 8.638, 5.945], [2.107, 9.955, 8.636], [7.611, 2.068, 3.511], [5.313, 3.896, 7.524], [8.285, 2.574, 0.932], [0.846, 4.009, 6.741], [5.534, 6.144, 8.987], [0.144, 2.446, 4.864], [1.665, 5.774, 1.641], [5.545, 1.615, 1.214], [2.584, 9.203, 3.548], [6.747, 5.05, 3.889], [3.4, 0.938, 6.747], [2.668, 5.501, 10.135], [8.151, 7.227, 8.466], [0.699, 0.038, 10.599], [5.368, 4.313, 1.908], [8.908, 8.051, 5.756], [4.612, 6.601, 1.117], [8.429, 1.848, 5.933], [7.663, 4.392, 9.664], [4.218, 0.597, 9.583]], "Zr": [[5.337, 7.74, 10.262], [8.82, 8.455, 0.281]]}}, "structure_relaxed_by_dft": {"cubic_cell_side_angstrom": 10.714, "positions_angstrom": {"Hf": [[0.127, 10.427, 8.558], [7.191, 5.395, 7.944], [6.347, 3.349, 0.342], [2.88, 9.981, 10.466], [1.121, 6.756, 10.614], [9.636, 1.013, 0.552], [5.263, 4.189, 5.322], [1.148, 9.989, 2.244], [8.172, 3.697, 2.929], [1.944, 2.077, 6.042], [4.57, 8.989, 4.429], [1.004, 2.768, 3.069], [10.04, 7.369, 7.507], [6.024, 0.15, 10.578], [10.663, 5.889, 2.827], [4.528, 1.823, 8.015], [7.976, 6.204, 5.124], [6.661, 0.908, 4.864], [9.139, 8.948, 3.785], [9.351, 4.366, 0.103], [0.656, 3.276, 8.684], [4.061, 1.574, 2.74], [3.485, 4.805, 1.129], [2.277, 5.321, 5.577], [6.263, 6.29, 2.269], [1.305, 8.678, 5.026], [7.09, 8.754, 7.241], [3.882, 4.865, 8.607], [8.0, 1.452, 7.849], [9.546, 3.536, 6.033], [2.48, 8.101, 7.742]], "O": [[4.785, 9.46, 0.591], [7.723, 10.153, 4.034], [0.48, 9.11, 6.932], [0.684, 1.446, 7.599], [1.243, 4.742, 3.926], [6.549, 6.788, 6.448], [1.66, 8.532, 0.788], [5.707, 7.683, 3.55], [10.683, 5.07, 9.505], [5.186, 2.501, 4.314], [5.87, 9.537, 5.891], [9.953, 6.522, 0.826], [2.405, 1.592, 4.061], [3.286, 3.579, 5.915], [1.01, 7.111, 8.612], [2.728, 3.086, 8.462], [5.025, 0.058, 3.68], [7.93, 10.328, 0.401], [7.659, 4.909, 1.373], [8.448, 7.034, 3.232], [9.205, 5.628, 6.805], [6.526, 1.815, 9.399], [3.46, 8.083, 9.505], [6.252, 9.211, 9.06], [7.051, 7.484, 0.707], [9.32, 4.772, 4.312], [3.192, 6.159, 7.288], [9.306, 0.842, 9.302], [10.606, 2.739, 10.501], [8.415, 10.214, 7.389], [6.129, 1.298, 6.88], [10.123, 3.96, 2.085], [0.157, 1.172, 2.187], [2.773, 3.129, 2.02], [4.558, 3.816, 10.274], [9.949, 8.669, 9.376], [2.801, 0.32, 1.578], [7.331, 4.321, 6.135], [9.328, 3.107, 7.998], [0.989, 6.885, 6.014], [0.121, 10.064, 4.175], [4.028, 5.607, 4.633], [0.332, 7.652, 3.574], [9.814, 9.336, 1.788], [3.182, 8.604, 5.927], [2.099, 9.928, 8.611], [7.569, 2.015, 3.466], [5.31, 3.889, 7.502], [8.271, 2.563, 0.926], [0.85, 4.013, 6.719], [5.525, 6.132, 8.972], [0.141, 2.448, 4.855], [1.636, 5.768, 1.634], [5.522, 1.608, 1.212], [2.605, 9.183, 3.529], [6.73, 5.021, 3.881], [3.386, 0.929, 6.728], [2.627, 5.468, 10.092], [8.135, 7.215, 8.465], [0.704, 0.046, 10.576], [5.328, 4.291, 1.912], [8.865, 8.041, 5.759], [4.581, 6.578, 1.125], [8.402, 1.848, 5.913], [7.631, 4.369, 9.649], [4.211, 0.587, 9.556]], "Zr": [[5.315, 7.725, 10.254], [8.786, 8.426, 0.267]]}}, "run_times": ["melt and quench on the learned potential PET-MAD-S 1.6 (with VASP's single points, to correct its pressure), 6 runs (99 to 102 atoms): 4,511 to 11,096 s each on 4 vCPUs (AMD EPYC).", "r²SCAN+rVV10 relaxation in VASP, 6 runs (99 to 102 atoms): 331 to 805 s each on 16 vCPUs (AMD EPYC).", "r²SCAN response to a field in VASP, 4 runs (99 to 102 atoms): 1,334 to 2,239 s each on 16 vCPUs (AMD EPYC).", "r²SCAN+rVV10 force constants in VASP, 4 runs (99 to 102 atoms): 459 to 831 s each on 16 vCPUs (AMD EPYC).", "r²SCAN+rVV10 elastic constants in VASP, 6 runs (99 to 102 atoms): 819 to 1,478 s each on 16 vCPUs (AMD EPYC, Intel Xeon).", "HSE06 levels in VASP, 4 runs (99 to 102 atoms): 217 to 342 s each on 16 vCPUs (AMD EPYC, Intel Xeon).", "r²SCAN optical spectrum in VASP, 4 runs (99 to 102 atoms): 804 to 1,076 s each on 16 vCPUs (AMD EPYC, Intel Xeon)."]}